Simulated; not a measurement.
{"formula": "TiMnCoRh", "space_group": "F-43m", "property": "magnetic ground state among collinear orders", "method": {"name": "r²SCAN", "program": "dft", "known_error": "On metals of V to Ni other than oxides and halides in our tests, it told rightly whether a magnet has a net moment or is an antiferromagnet in 82 of 96, made strong magnets' net moments 14% too large on average, and gave moments to 13 of 22 that have no magnetic order. Its competing phases and elements may have used any of our builds. Put on one zero, their energies agreed within 0.13 meV per atom in nine of ten, but about one magnetic run in fifty ended in another state."}, "notes": ["The moments are spins alone, and a site's is that within a sphere whose radius is about 0.4 of its atom's shortest bond.", "The polarisation is averaged over about 0.1 eV.", "Moments that are too large can reverse the polarisation's sign, as they do in iron.", "r²SCAN puts the magnetic metals Cr, Fe and Co too low in energy beside many of their compounds, so one that has been made can seem unstable, most of all where that element is among its competing phases.", "In our tests r²SCAN made most magnetic metals' net moments too large, a few by over half. A weak moment can be several times too large, and even a large one may not be real."], "caution": "Some of these results are doubtful; see the notes after them.", "values": {"magnetic_order": "ferromagnetic", "kind_of_order_is_decided_in_this_method": true, "net_moment_μB_per_formula_unit": 5.0, "magnetisation_T": 1.07, "site_moments_μB": {"Ti": -0.39, "Mn": 3.73, "Co": 1.49, "Rh": 0.49}, "spin_polarisation_at_fermi_level_percent": 77, "list_of_orders": [{"order": "parallel spins", "energy_meV_per_magnetic_atom": 0}, {"order": "spins opposed in 1/4 of the Co–Mn pairs at 2.60 Å, none of the Co–Co pairs at 4.25 Å and 1/4 of the Co–Mn pairs at 4.98 Å", "energy_meV_per_magnetic_atom": 106}, {"order": "spins opposed in 1/4 of the Co–Mn pairs at 2.60 Å, half of the Co–Co pairs at 4.25 Å and 7/12 of the Co–Mn pairs at 4.98 Å", "energy_meV_per_magnetic_atom": 124}]}, "structure": {"cell": {"a": 6.01}, "sites": [["Ti", "4a", 0, 0, 0], ["Mn", "4b", 0.5, 0.5, 0.5], ["Co", "4c", 0.25, 0.25, 0.25], ["Rh", "4d", 0.75, 0.75, 0.75]], "relaxed_in": "r²SCAN", "starting_structure": "a calculated one from the Alexandria database"}, "ground_state": {"method": "r²SCAN", "program": "dft", "energy_above_hull_meV_per_atom": 30}, "notes_on_the_results": {"notes": ["By their coarse meshes of k-points, the list's energies can be several meV off.", "The opposed moments on Ti are too small to count in the order's name, and over 0.5 μB they would make it ferrimagnetic.", "This is the lowest state found from ten collinear starts. The list's distances and energies, per Mn or Co atom, are from rougher runs with fewer k-points, on the structure relaxed from parallel spins. With the two compared states relaxed and with the full k-points, the best other state of short period (spins opposed in 1/4 of the Co–Mn pairs at 2.60 Å, half of Co–Co at 4.25 Å and 3/4 of Co–Mn at 4.98 Å) lies 142 meV per Mn or Co atom higher. An order that turns over less often, as with two layers up and two down, or unevenly, as with one spin in four, lies closer to parallel spins, at +106 meV per Mn or Co atom in the rougher runs, but isn't counted as the best other state. At least one more order whose period is longer than the shortest in its direction lies closer too, and isn't counted either. The list leaves out further states, from +147 up."]}}